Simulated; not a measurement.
{"formula": "Nb3Au2", "space_group": "I4/mmm", "property": "Raman spectrum", "method": {"name": "harmonic modes at Γ, from force constants by perturbation theory in r²SCAN", "program": "The DFT code, with our own scripts for the modes and their symmetries", "known_error": "In our tests on 8 metals, half of 23 measured Raman lines were met within 2.1%, but three were 13 to 15% off."}, "notes": ["The lines' areas aren't calculated.", "The k-points can move a metal's low modes far: in our tests a denser mesh raised one by half in one metal, and made a large imaginary one real in another.", "The values leave out spin–orbit coupling."], "caution": "Some of these results are doubtful; see the notes after them.", "structure": {"cell": {"a": 3.403, "c": 15.275}, "sites": [["Nb", "2a", 0, 0, 0], ["Nb", "4e", 0, 0, 0.3999], ["Au", "4e", 0, 0, 0.1995]], "relaxed_in": "r²SCAN", "starting_structure": "a measured one from the Crystallography Open Database"}, "values": {"lines_allowed_by_symmetry": 4, "strongest_line_cm-1": null, "strongest_line_percent_of_area": null, "strongest_line_efficiency_1e-9_per_cm_per_sr": null, "total_efficiency_1e-9_per_cm_per_sr": null, "lines": [{"frequency_cm-1": 92, "symmetry": "Eg", "kinetic_energy_and_motion": "Au 66%, Nb 34%"}, {"frequency_cm-1": 126, "symmetry": "A1g", "kinetic_energy_and_motion": "Au 98%"}, {"frequency_cm-1": 146, "symmetry": "Eg", "kinetic_energy_and_motion": "Nb 66%, Au 34%"}, {"frequency_cm-1": 205, "symmetry": "A1g", "kinetic_energy_and_motion": "Nb 98%"}], "optical_modes_by_where_symmetry_allows_them": {"Raman": "2A1g + 2Eg", "infrared": "2A2u + 2Eu"}}, "ground_state": {"method": "r²SCAN", "program": "dft", "energy_above_hull_meV_per_atom": 0, "magnetic_order": "none"}, "notes_on_the_results": {"notes": ["In r²SCAN the crystal has no gap, so any laser would be in resonance.", "A separate calculation of its harmonic spectrum, by frozen waves, found no imaginary mode at its own wavevectors."]}, "run_times": {"this_property": ["r²SCAN DFPT Γ-point phonons with their ground state (5 atoms, 1,125 k-points): 4.3 min on 16 vCPUs (AMD EPYC)."]}}